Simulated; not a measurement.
{"formula": "Hf3Co2Ru", "space_group": "P4/mmm", "property": "plasma frequency and Fermi velocity", "method": {"name": "r²SCAN", "program": "The DFT code and BoltzTraP2 26.3.1", "known_error": "In our tests on 28 metals, its plasma frequencies missed the measured ones by 13% in the median and were mostly too high, most of all in the magnets Fe and FeSn, at 1.7 and 2.6 times the measured."}, "notes": ["BoltzTraP2 interpolated the bands from 216 irreducible k-points. The sums over the Fermi surface are at 300 K, without spin–orbit coupling. The plasma frequency is Drude's, unscreened. All electrons are taken to have one mean free path λ, which isn't calculated. Correlations that make electrons heavier are left out.", "These are the figures of the magnetic order that is given, and can change much with that order.", "The remaining notes are on the crystal's structure and ground state.", "r²SCAN puts the magnetic metals Cr, Fe and Co too low in energy beside many of their compounds, so one that has been made can seem unstable, most of all where that element is among its competing phases.", "r²SCAN can give a metal moments that are too large, or that the real one lacks, and can choose the wrong order."], "values": {"plasma_frequency_eV": 4.0, "rms_fermi_velocity_1e5_m_per_s": 5.29, "resistivity_times_mean_free_path_1e-16_ohm_m2": 17.3, "lowest_plasma_frequency_eV": 3.42, "highest_plasma_frequency_eV": 4.26, "resistivity_times_mean_free_path_along_best_axis_1e-16_ohm_m2": 15.4, "resistivity_times_mean_free_path_along_worst_axis_1e-16_ohm_m2": 22.8, "spin_polarisation_of_current_percent": 33}, "structure": {"cell": {"a": 3.187, "c": 9.604}, "sites": [["Hf", "1a", 0, 0, 0], ["Hf", "2g", 0, 0, 0.3297], ["Co", "2h", 0.5, 0.5, 0.1661], ["Ru", "1d", 0.5, 0.5, 0.5]], "relaxed_in": "r²SCAN", "starting_structure": "a calculated one from the Alexandria database"}, "ground_state": {"method": "r²SCAN", "program": "dft", "energy_above_hull_meV_per_atom": 11, "magnetic_order": "ferromagnetic"}, "notes_on_the_results": {"notes": ["The plasma frequency is 4.26 eV in the ab plane and 3.42 along c, with a root mean square of 4.00.", "The resistivity times λ is 15.4 × 10⁻¹⁶ Ω m² in the ab plane and 22.8 along c, with a harmonic mean of 17.3.", "The mean plasma frequency is 3.26 eV for the majority spin and 2.32 eV for the minority spin, which add in squares. In these sums the two spins have 0.27 and 0.08 states per eV and atom, with root-mean-square velocities of 4.91 and 6.39 × 10⁵ m/s. With one relaxation time, the current's spin polarisation is 33%, in favour of the majority spin."]}, "run_times": {"this_property": ["r²SCAN single point with band energies (6 atoms, 968 k-points, bands at 84 k-points, spin-polarised): 34 s on 4 vCPUs (AMD EPYC).", "r²SCAN single point with band energies, 2 runs (6 atoms, 968 k-points, spin-polarised): 15 s (bands at 216 k-points) and 22 s (bands at 320 k-points) on 16 vCPUs (AMD EPYC).", "BoltzTraP2, band interpolation and Boltzmann transport, 2 runs (6 atoms): 8 s (8 bands, 84 irreducible k-points) and 8 s (9 bands, 216 irreducible k-points) on 4 vCPUs (AMD EPYC).", "Together these used 13 vCPU-minutes."]}}